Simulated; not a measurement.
{"formula": "HgHfSe2", "space_group": "R-3m", "property": "spin–orbit splittings at the band edges", "method": {"name": "r²SCAN with spin–orbit coupling", "program": "dft", "known_error": "In our tests on 11 semiconductors with no atom heavier than tellurium, r²SCAN's split-off energies were typically 5% under the measured ones (in Carrier and Wei, arXiv:cond-mat/0403409), while its gaps are usually too narrow, and its spin splittings have had only one test against measurement (Sakano et al., arXiv:1205.3005)."}, "notes": ["The bands, and so the gap, were made self-consistent with spin–orbit coupling, with no atom moved.", "The crystal has an inversion, which with time reversal keeps every level twofold, so no band's spins are split.", "Coordinates of k are in the reciprocal axes of the conventional cell.", "The remaining notes are on the crystal's structure and ground state.", "Without spin–orbit coupling, a narrow gap in r²SCAN+rVV10 of a compound of Sb, Te, Hg or Tl can be too wide as well as too narrow."], "caution": "The crystal's structure or ground state is in some doubt; see the notes after the results.", "values": {"r²SCAN_gap_without_the_coupling_eV": 0.62, "r²SCAN_gap_with_the_coupling_eV": 0.59, "valence_top_at": "zone-boundary point k = (0, 0, 1.5)", "conduction_bottom_at": "zone-boundary point k = (0.5, 0, 0.5)", "valence_spin_splitting_meV": 0, "valence_spin_splitting_coefficient_α_eV_Å": 0, "conduction_spin_splitting_meV": 0, "conduction_spin_splitting_coefficient_α_eV_Å": 0}, "structure": {"cell": {"a": 3.715, "c": 26.867}, "sites": [["Hg", "3a", 0, 0, 0], ["Hf", "3b", 0, 0, 0.5], ["Se", "6c", 0, 0, 0.2255]], "relaxed_in": "r²SCAN+rVV10", "starting_structure": "a calculated one from the Alexandria database"}, "ground_state": {"method": "r²SCAN+rVV10", "program": "dft", "energy_above_hull_meV_per_atom": 45, "magnetic_order": "none"}, "notes_on_the_results": {"notes": ["Without the coupling, neither edge is a threefold level that lies clear of the other bands, so no split-off energy is given.", "The remaining notes are on the crystal's structure and ground state.", "The crystal's relaxation began in space group C2/m with 4 atoms in the primitive cell, and ended within 0.03 Å of the higher symmetry of space group R-3m.", "The crystal's strongest bonds, judged by their lengths, formed layers before its relaxation, and now form a three-dimensional network."]}, "run_times": {"this_property": ["r²SCAN single point, 2 runs (4 atoms): 5 s (100 k-points) and 9 s (400 k-points) on 4 vCPUs (AMD EPYC).", "r²SCAN single point with band energies, 3 runs (4 atoms, 243 k-points): from 7 s (bands at 30 k-points) to 11 s (bands at 287 k-points) on 4 vCPUs (AMD EPYC), summing to 27 s.", "r²SCAN+SOC single point with band energies (4 atoms, 147 k-points, with a search for the band edges over many further k-points): 11 s on 16 vCPUs (Intel Xeon).", "Together these used 5.7 vCPU-minutes."]}}